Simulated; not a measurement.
{"formula": "ScZr2Cu", "space_group": "P4mm", "property": "electric field gradients and quadrupole couplings", "method": {"name": "r²SCAN", "program": "dft", "known_error": "In our tests on 74 crystals, none a known magnet or with a U, 83 quadrupole couplings lay typically 10% from the measured ones, but small ones can be far off, and in four salts with nearly degenerate d orbitals Fe's Mössbauer splittings were mostly 1.6 to 3 times too large."}, "notes": ["The gradients are for atoms at rest. Vzz is the tensor's principal value of largest size. A coupling is the size of eQVzz/h, for the isotope's tabulated quadrupole moment Q (Stone, IAEA, INDC(NDS)-0833, 2021). A site's number counts its element's sites in the structure's order.", "The gradients are those of the magnetic state, whose order, uneven filling of the orbitals or slight distortion can give a site a gradient or an asymmetry that the structure's symmetry forbids. Where it makes a site's atoms differ, the largest is given. An NQR line leaves out the hyperfine field of that order, which would split it."], "caution": "Some of these results are doubtful; see the notes after them.", "structure": {"cell": {"a": 3.198, "c": 7.978}, "sites": [["Sc", "1a", 0, 0, 0], ["Zr", "1a", 0, 0, 0.4267], ["Zr", "1b", 0.5, 0.5, 0.7028], ["Cu", "1b", 0.5, 0.5, 0.2084]], "relaxed_in": "r²SCAN", "starting_structure": "a calculated one from the Alexandria database"}, "values": {"sites": {"Sc": {"Vzz_1e21_V_per_m2": -0.36, "asymmetry": 0.0, "isotope": "45Sc", "quadrupole_coupling_size_MHz": 1.92, "highest_NQR_line_MHz": 0.411}, "Zr1": {"Vzz_1e21_V_per_m2": -0.05, "asymmetry": 0.0, "isotope": "91Zr", "quadrupole_coupling_size_MHz": 0.196, "highest_NQR_line_MHz": 0.059}, "Zr2": {"Vzz_1e21_V_per_m2": -1.8, "asymmetry": 0.0, "isotope": "91Zr", "quadrupole_coupling_size_MHz": 7.67, "highest_NQR_line_MHz": 2.3}, "Cu": {"Vzz_1e21_V_per_m2": -1.95, "asymmetry": 0.0, "Vzz_axis": "along c", "isotope": "63Cu", "quadrupole_coupling_size_MHz": 10.4, "highest_NQR_line_MHz": 5.19}}}, "ground_state": {"method": "r²SCAN", "program": "dft", "energy_above_hull_meV_per_atom": 49, "magnetic_order": "ferromagnetic", "kind_of_order_is_decided_in_this_method": false}, "notes_on_the_results": {"notes": ["By Löwdin's projections, Cu's d orbitals hold 9.68 electrons, and dxy + dx²−y² − (dxz + dyz)/2 − dz² is −0.01, with z along the axis of Vzz. These counts move charge from anions to cations, so they compare only between sites with like neighbours, and to about 0.03 electron. A positive imbalance makes Vzz more positive, but uneven p orbitals, which aren't counted, often outweigh it.", "At Sc, Zr1 and Zr2, a coarser mesh of k-points may change the gradient by up to a quarter, or by 0.04 × 10²¹ V/m² where it is small.", "The remaining notes are on the crystal's structure and ground state.", "The magnetic order is undecided, since the lowest states are too close to rank with confidence. DFT often gives a metal weak moments that the real one lacks, so this one's may not be real."]}, "run_times": {"this_property": ["r²SCAN single point with electric field gradients, 2 runs (4 atoms, spin-polarised): 73 s (4,536 k-points) and 2.5 min (12,500 k-points) on 16 vCPUs (Intel Xeon).", "r²SCAN single point (4 atoms, 2,700 k-points, spin-polarised): 2.2 min on 4 vCPUs (Intel Xeon).", "Together these used 69 vCPU-minutes."]}}